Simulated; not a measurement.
{"material": "amorphous B₂Ba₂O₅ on 4H-SiC", "family": "amorphous insulators on GaN and silicon carbide", "design": {"channel": "4H-SiC", "host": "B", "guest": "Ba", "share": 0.5, "nitrogen": 0}, "what": "band alignment of amorphous B₂Ba₂O₅ on 4H-SiC(0001)", "method": "The line-up is the mean of 10 stacks in r²SCAN, and the insulator's edges are the median of 6 vibrating cells in dielectric-dependent PBE0. All were quenched with the learned potential PET-MAD. The channel's edges are HSE06's, with spin–orbit coupling. The code is our DFT code, but for the channel's lattice and spin–orbit shift and the permittivity, which are VASP's. The interfaces are abrupt, with no interlayer. A stack has a gap if r²SCAN gives it over 0.3 eV at its one k-point. The others are averaged in, and the barriers are unsound if they are the majority. The optical permittivity is from r²SCAN in VASP.", "check_against_measurements": {"summary": "Barriers for holes were compared with 18 photoemission values from three groups, mostly of simple oxides on GaN. A change of insulator within one group's values was 0.63 eV off, against 1.03 eV for predicting no change, but among the metal oxides alone it was hardly better than predicting no change. Barriers for electrons failed the same check (1.6 eV off, no better than no change), and oxynitrides, the interface's own dipole and the other properties are unchecked.", "properties": {"barrier for holes": {"bar": "missed, with an error in a change of 0.63 eV, where 0.5 was allowed and predicting no change gives 1.03", "least_change_taken_as_resolved": "0.65 eV"}}, "failed": {"barrier for electrons": "an error in a change of 1.63 eV, against a bar of 0.50 and 1.60 for predicting no change"}}, "known_limit": "Against 12 measured cases on GaN and SiC, ten of this method's conduction edges were within about 0.8 eV, as often high as low. MgO's was about 3 eV too low, and that of an oxide of Al and Ti 1.5 eV too high. So a change in the barrier for electrons between insulators was no better than predicting none.", "caveats": ["By our own rule, a cell is partly crystallised if its cations' strongest Bragg peak is over half a perfect crystal's. Glassy ones have 0.15 to 0.4 of it, and some lie between.", "The hybrid's gaps of these glasses can miss those of real films by about 2 eV either way. Silica's is 9.9 eV against a measured 8.9 (Afanas'ev and Stesmans, 2000), and MgO's barriers on GaN are 2.3 eV for holes and 0.1 for electrons, against a measured 1.2 and 2.8 (Supardan and colleagues, 2019)."], "percent_of_stacks_with_a_gap": 100.0, "channel_gap_ev": 3.137, "values": {"electron_barrier_ev": 0.384, "hole_barrier_ev": 2.432, "insulator_gap_ev": 5.953, "density_g_cm3": 4.047, "optical_permittivity": 2.71}, "standard_errors_of_sampling": {"electron_barrier_ev": 0.257, "hole_barrier_ev": 0.273, "insulator_gap_ev": 0.137, "density_g_cm3": 0.062, "optical_permittivity": 0.034}, "partly_crystallised_but_counted_with_the_rest": {"stacks": "0 of 10", "cells_of_the_glass": "0 of 6"}, "definitions": "The barrier for holes is the channel's valence edge less the insulator's, and that for electrons is the insulator's conduction edge less the channel's. By our own rule, the glass's valence edge passes over one filled level for every 20 anions, which in oxides usually puts it 0.2 to 0.7 eV under the highest, and with nitrogen can put it further. Its conduction edge passes over up to as many empty levels that are spread over fewer than ten atoms.", "run_times": ["r²SCAN and HSE06 on the channel's crystal in our DFT code (8 atoms): 8 s on 16 vCPUs (Intel Xeon).", "melt, quench and vibrations of the glass with PET-MAD, 6 runs (108 atoms): 2,261 to 2,433 s each on 4 vCPUs (AMD EPYC).", "r²SCAN relaxation of the glass in our DFT code, 6 runs (108 atoms): 517 to 604 s each on 16 vCPUs (AMD EPYC).", "levels of the glass in our DFT code, once with HSE06 and twice with dielectric-dependent PBE0, 6 runs (108 atoms): 249 to 600 s each on 16 vCPUs (AMD EPYC, Intel Xeon).", "melt and quench of the insulator on the channel with PET-MAD, 10 runs (279 atoms): 724 to 1,791 s each on 16 vCPUs (AMD EPYC, Intel Xeon).", "r²SCAN relaxation of the stack in our DFT code, 10 runs (375 atoms): 254 to 774 s each on 16 vCPUs (AMD EPYC, Intel Xeon)."]}